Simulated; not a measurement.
{"formula": "Na(H2SeO3)(HSeO3)", "space_group": "Pc", "property": "relaxed structure and formation energy", "method": {"name": "r²SCAN", "program": "dft", "known_error": "On layered and molecular crystals in our tests, it missed measured formation enthalpies by 0.09 eV per atom on average, and without dispersion forces made volumes 4% too large. Its competing phases and elements may have used any of our builds. Put on one zero, their energies agreed within 0.13 meV per atom in nine of ten, but about one magnetic run in fifty ended in another state."}, "notes": ["A learned potential took the relaxation's first steps, and DFT finished it. No distortion of lower symmetry was looked for, except any that an order of spins or orbitals brings, so the crystal may be unstable against one.", "The hull is built from a list of measured and predicted phases of these elements, in the same method. Most of those were relaxed by a learned potential and then loosely by DFT, which in a few left the potential's cell as it was.", "The formation energy leaves out zero-point energy, which matters with so much hydrogen.", "A label such as Na1 counts that element's sites, in the structure's order.", "The formation energy is relative to bcc Na, H₂ molecules, trigonal Se and O₂ molecules.", "The gap in r²SCAN is typically 20 to 30% too narrow, by our tests."], "caution": "Some of these results are doubtful; see the notes after them.", "structure": {"cell": {"a": 5.544, "b": 7.912, "c": 14.648, "beta": 110.62}, "sites": [["Na", "2a", 0, 0.06, 0], ["Na", "2a", 0.0547, 0.373, 0.4868], ["H", "2a", 0.0317, 0.399, 0.1222], ["H", "2a", 0.0447, 0.1746, 0.642], ["H", "2a", 0.4795, 0.0283, 0.4527], ["H", "2a", 0.5324, 0.4357, 0.4407], ["H", "2a", 0.8729, 0.0212, 0.7638], ["H", "2a", 0.9626, 0.323, 0.2893], ["Se", "2a", 0.3403, 0.1925, 0.8403], ["Se", "2a", 0.3632, 0.3165, 0.2855], ["Se", "2a", 0.6057, 0.3345, 0.0887], ["Se", "2a", 0.6316, 0.1811, 0.6388], ["O", "2a", 0.0712, 0.1382, 0.8599], ["O", "2a", 0.1279, 0.289, 0.3428], ["O", "2a", 0.2327, 0.4817, 0.2175], ["O", "2a", 0.2954, 0.1242, 0.728], ["O", "2a", 0.3888, 0.1133, 0.544], ["O", "2a", 0.4627, 0.4896, 0.53], ["O", "2a", 0.5583, 0.0259, 0.9089], ["O", "2a", 0.6056, 0.3964, 0.3894], ["O", "2a", 0.7118, 0.389, 0.2051], ["O", "2a", 0.7484, 0.012, 0.1983], ["O", "2a", 0.8789, 0.1916, 0.5839], ["O", "2a", 0.9058, 0.3395, 0.0632]], "relaxed_in": "r²SCAN", "before_relaxation": {"source": "a calculated one from the Materials Cloud three-dimensional crystals database, as copied in the data set Massive Atomic Diversity", "space_group": "Pc", "cell": {"a": 5.57, "b": 7.806, "c": 14.429, "beta": 110.28}, "sites": [["Na", "2a", 0, 0.0595, 0], ["Na", "2a", 0.0493, 0.3868, 0.4892], ["H", "2a", 0.0516, 0.4019, 0.1342], ["H", "2a", 0.0592, 0.1711, 0.6456], ["H", "2a", 0.4838, 0.024, 0.4592], ["H", "2a", 0.5307, 0.4436, 0.4507], ["H", "2a", 0.8919, 0.0275, 0.7694], ["H", "2a", 0.9616, 0.3272, 0.2899], ["Se", "2a", 0.3435, 0.1962, 0.839], ["Se", "2a", 0.3711, 0.3144, 0.2912], ["Se", "2a", 0.6202, 0.3317, 0.0958], ["Se", "2a", 0.639, 0.1777, 0.6392], ["O", "2a", 0.0689, 0.1419, 0.8566], ["O", "2a", 0.1295, 0.2892, 0.3461], ["O", "2a", 0.2325, 0.4789, 0.2162], ["O", "2a", 0.3022, 0.1248, 0.7241], ["O", "2a", 0.4023, 0.1014, 0.542], ["O", "2a", 0.4715, 0.4883, 0.535], ["O", "2a", 0.557, 0.029, 0.9089], ["O", "2a", 0.6022, 0.408, 0.3932], ["O", "2a", 0.7196, 0.3921, 0.2145], ["O", "2a", 0.7618, 0.0147, 0.2029], ["O", "2a", 0.8892, 0.191, 0.585], ["O", "2a", 0.9146, 0.3395, 0.0703]]}}, "values": {"formation_energy_eV_per_atom": -1.031, "energy_above_hull_meV_per_atom": 51, "cohesive_energy_eV_per_atom": 3.55, "band_gap_eV": 4.29, "gap_is_direct": false, "least_direct_gap_eV": 4.34, "density_g_per_cm3": 3.09, "volume_Å3_per_atom": 12.53, "magnetic_order": "none", "dimensions_of_bonding": 2, "is_polar": true, "nearest_neighbours_Å": {"H–O": 0.99, "Se–O": 1.65, "Na–O": 2.31}, "neighbours": {"Na1": "5 O at 2.31 to 2.55 Å [distorted NaO₅ square pyramid]", "Na2": "6 O at 2.32 to 2.79 Å [distorted NaO₆ trigonal prism]", "H1, H2, H3, H4, H5 and H6": "1 O at 0.99 to 1.02 Å, facing 1 O at 1.55 to 1.72 Å (O–H···O 162 to 177°)", "Se1, Se2, Se3 and Se4": "3 O at 1.65 to 1.83 Å [SeO₃ trigonal pyramid]", "O1": "1 Se at 1.67 Å and 1 Na at 2.31 Å", "O2, O7 and O8": "1 H at 0.99 to 1.02 Å, 1 Se at 1.76 to 1.83 Å and 1 Na at 2.36 to 2.40 Å", "O3, O4 and O9": "1 H at 1.56 to 1.59 Å (bonded to another atom) and 1 Se at 1.65 to 1.67 Å", "O5": "1 Se at 1.65 Å and 2 Na at 2.44 and 2.69 Å", "O6": "1 H at 1.55 Å (bonded to another atom), 1 Se at 1.68 Å and 1 Na at 2.32 Å", "O10": "1 H at 1.00 Å and 1 Se at 1.76 Å", "O11 and O12": "1 H at 1.01 to 1.02 Å, 1 Se at 1.82 to 1.83 Å and 2 Na at 2.45 to 2.79 Å"}, "shortest_distances_of_other_pairs_Å": {"Na–Na": 3.45}, "lowest_mixture_of_other_formulas": [{"formula": "H2SeO3", "space_group": "P2_12_12_1", "share_of_atoms": 0.5, "formation_energy_eV_per_atom": -0.882, "structure_is_from": "the Materials Project"}, {"formula": "NaHSeO3", "space_group": "C2/c", "share_of_atoms": 0.5, "formation_energy_eV_per_atom": -1.259, "structure_is_from": "the Materials Project"}], "energy_above_that_mixture_meV_per_atom": 40}, "measured": ["Measured on NaH3(SeO3)2 (P21/c): density 3.2 g/cm³ (298 K, directly measured density).", "Measured on NaH3(SeO3)2 (P21/c): formation enthalpy -1316.6 kJ/mol, or -1.1372 eV/atom (single crystal, 298.15 K, solution/reaction calorimetry).", "Measured on NaH3(SeO3)2 (P21/c): formation enthalpy -1316.6 kJ/mol (single crystal, 298.15 K, solution/reaction calorimetry).", "Measured on NaH3(SeO3)2 (α, P21/c): optical gap 4.95 eV (single crystal, 293 K, optical absorption edge).", "Measured on NaH3(SeO3)2 (P21/c): optical gap 4.9 eV (single crystal, 298 K, approximate value, optical absorption edge)."], "notes_on_the_results": {"notes": ["Through its 5 O, Na1 shares an edge with 1 Na, and corners with 1 Na (Na–O–Na 116°) and 5 Se. Through its 6 O, Na2 shares an edge with 1 Na, and corners with 1 Na (Na–O–Na 116°) and 6 Se. Through their 3 O, Se1 and Se2 each share corners with 2 Na. Through its 3 O, Se3 shares corners with 3 Na. Through its 3 O, Se4 shares corners with 4 Na.", "The strongest bonds, judged by their lengths, form layers, and the shortest contact between those is H–O at 1.56 Å. Between atoms other than H it is O–O at 2.58 Å.", "The crystal lies 51 meV per atom above another structure of this formula, one from the Materials Project in space group Pc too but with its atoms arranged differently. That structure has a formation energy of −1.082 eV per atom and 12.0 Å³ per atom, and is listed with 24 atoms in its primitive cell. On its own mesh of k-points, that structure's gap is 5.0 eV in r²SCAN.", "Another structure of this formula, one from the Materials Project in space group P2_1/c, lies 23 meV per atom below the crystal.", "No moments survive from a start with parallel spins.", "The band gap is indirect, from Γ to a point near k = (0.5, 0.21, 0). The least direct gap lies at a point near k = (0.5, 0.09, 0). Here k is in the reciprocal axes of the conventional cell."]}, "run_times": {"relaxation_and_ground_state": ["The learned potential PET-MAD, first guess at the structure, which DFT may not use (48 atoms): 27 s on 4 vCPUs (Intel Xeon).", "r²SCAN single point (48 atoms, 16 k-points, spin-polarised): 47 s on 16 vCPUs (Intel Xeon).", "r²SCAN relaxation, 2 runs (48 atoms): 15 s (60 k-points, 2 steps) and 23 s (16 k-points, 11 steps) on 16 vCPUs (AMD EPYC).", "r²SCAN single point with band energies, 3 runs (48 atoms, 16 k-points): from 32 s (bands at 20 k-points) to 63 s (bands at 56 k-points) on 16 vCPUs (Intel Xeon), summing to 2.1 min.", "Together these used 58 vCPU-minutes."]}}